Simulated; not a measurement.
{"formula": "CsSnI3", "space_group": "Pm-3m", "property": "band gap under pressure", "method": {"name": "r²SCAN+rVV10, from cells of slightly less and more volume with the shape and atoms relaxed, at 0 K", "program": "dft", "known_error": "In our tests of r²SCAN on nine mostly stiff crystals without moments, the gap's dE/d ln V was on average 1.0 eV from the measured one and its dE/dP 7 meV per GPa, though a soft crystal's error per GPa can be many times that."}, "notes": ["The remaining notes are on the crystal's structure and ground state.", "A real form can lie above another if it is made at high pressure or temperature. DFT can also misrank two forms, as r²SCAN puts rutile above anatase, and hcp Co above bcc.", "The ground state's two gaps alone don't show whether spin–orbit coupling has inverted the bands.", "With spin–orbit coupling a gap in r²SCAN+rVV10 is usually too narrow, unless the bands are inverted, so it needn't be nearer the real one than the gap without."], "caution": "Some of these results are doubtful; see the notes after them.", "values": {"gap_slope_with_pressure_meV_per_GPa": -264, "gap_slope_with_log_volume_eV": 5.08, "least_direct_gap_slope_with_log_volume_eV": 5.08, "hydrostatic_bulk_modulus_GPa": 19.3}, "structure": {"cell": {"a": 6.154}, "sites": [["Cs", "1a", 0, 0, 0], ["Sn", "1b", 0.5, 0.5, 0.5], ["I", "3c", 0, 0.5, 0.5]], "relaxed_in": "r²SCAN+rVV10", "starting_structure": "a measured one from the Crystallography Open Database"}, "ground_state": {"method": "r²SCAN+rVV10", "program": "dft", "energy_above_hull_meV_per_atom": 27, "band_gap_eV": 0.28, "band_gap_with_spin_orbit_eV": 0.1, "magnetic_order": "none"}, "notes_on_the_results": {"notes": ["With 1% less and more volume (steps of 0.01 in ln V), and the shape and atoms relaxed, the pressure changes by +0.20 and −0.19 GPa, which is a bulk modulus of 19.3 GPa.", "The r²SCAN+rVV10 gap changes by −51 meV when squeezed and by +50 meV when stretched, so dE/d ln V is 5.08 eV and dE/dP is −263.7 meV per GPa.", "The gap stays direct, so the least direct gap has nearly the same slope.", "Spin–orbit coupling more than halves the gap in r²SCAN+rVV10, so these values, which leave it out, may be far off.", "The remaining notes are on the crystal's structure and ground state.", "The crystal lies 27 meV per atom above another structure of this formula, a measured one (COD 4117956) in space group Pnma.", "In r²SCAN+rVV10, a gap as narrow as this crystal's is often half the real one, or less."]}, "run_times": {"this_property": ["r²SCAN+rVV10 relaxation in a fixed cell, 3 runs (5 atoms, 256 k-points, 1 step): 9 s each on 4 vCPUs (Intel Xeon), summing to 27 s.", "r²SCAN+rVV10 single point with band energies, 2 runs (5 atoms, 5×5×5 k-mesh, bands at 36 k-points): 13 to 14 s each on 4 vCPUs (Intel Xeon).", "Together these used 3.6 vCPU-minutes."]}}